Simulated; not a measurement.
{"formula": "La5Al2Ge", "space_group": "I4/mcm", "property": "a calculation that gave no result", "of": {"calculation": "magnetocrystalline anisotropy", "settings": {"functional": "r2SCAN", "self-consistent": false}}, "method": {"name": "magnetocrystalline anisotropy, for the crystal as relaxed in r²SCAN", "program": "dft"}, "caution": "The crystal's structure or ground state is in some doubt; see the notes after the results.", "structure": {"cell": {"a": 8.584, "c": 13.017}, "sites": [["La", "4c", 0, 0, 0], ["La", "16l", 0.1739, 0.6739, 0.1537], ["Al", "8h", 0.3834, 0.8834, 0], ["Ge", "4a", 0, 0, 0.25]], "relaxed_in": "r²SCAN", "starting_structure": "a calculated one from the Alexandria database"}, "ground_state": {"method": "r²SCAN", "program": "dft", "energy_above_hull_meV_per_atom": 36, "magnetic_order": "ferrimagnetic", "kind_of_order_is_decided_in_this_method": false}, "notes_on_the_results": {"notes": ["The anisotropy is not settled, since the spins' response to spin–orbit coupling could not be solved.", "The remaining notes are on the crystal's structure and ground state.", "The magnetic order is undecided, since the lowest states are too close to rank with confidence. DFT often gives a metal weak moments that the real one lacks, so this one's may not be real."]}, "run_times": {"this_calculation": ["r²SCAN single point with force-theorem magnetic anisotropy, stopped by an error, 2 runs (16 atoms, 75 k-points, spin-polarised): 72 s to 3.3 min each on 16 vCPUs (AMD EPYC)."]}}